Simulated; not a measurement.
{"formula": "Fe2Ni5Pt2", "space_group": "C2/m", "property": "Bader charges", "method": {"name": "r²SCAN, with Bader's analysis of the density", "program": "our DFT code", "known_error": "In our tests on over 100 crystals, our DFT code's and VASP's mean charges of an element differed by 0.01 e in the median, and by about 0.3 e at most, in perchlorates, where our DFT code's match a calculation with all the electrons."}, "notes": ["Sites are numbered by element in the order of the structure's list, and are given only where an element's atoms differ by 0.05 e or more.", "A Bader charge is not an oxidation state: in a salt it's usually smaller, and in an alloy it also counts how the atoms share the space.", "Our own script averages the atoms' charges, and gives any maximum of the density on a bond between two like atoms of a non-metal or metalloid to those atoms.", "Electrons between the atoms, as in an electride, count as an atom's unless the density has a maximum there.", "The values leave out spin–orbit coupling.", "The remaining notes are on the crystal's structure and ground state.", "r²SCAN puts the magnetic metals Cr, Fe and Co too low in energy beside many of their compounds, so one that has been made can seem unstable, most of all where that element is among its competing phases.", "r²SCAN can give a metal moments that are too large, or that the real one lacks, and can choose the wrong order."], "values": {"mean_charges_e": {"Fe": 0.5, "Ni": 0.03, "Pt": -0.57}, "charges_of_unlike_sites_e": {"Ni1": 0.03, "Ni2": -0.04, "Ni3": 0.09}, "mean_basin_volumes_Å3": {"Fe": 10.5, "Ni": 11.1, "Pt": 16.3}}, "structure": {"cell": {"a": 13.193, "b": 2.618, "c": 6.916, "beta": 113.86}, "sites": [["Fe", "4i", 0.4867, 0, 0.6724], ["Ni", "2a", 0, 0, 0], ["Ni", "4i", 0.1427, 0, 0.6643], ["Ni", "4i", 0.3354, 0, 0.0157], ["Pt", "4i", 0.1822, 0, 0.3164]], "relaxed_in": "r²SCAN", "starting_structure": "a calculated one from the Alexandria database"}, "ground_state": {"method": "r²SCAN", "program": "our DFT code", "energy_above_hull_meV_per_atom": 128, "magnetic_order": "ferromagnetic"}, "run_times": {"this_property": ["Our DFT code, r²SCAN single point with Bader charges (9 atoms, 875 k-points, spin-polarised): 81 s on 16 vCPUs (Intel Xeon)."]}}